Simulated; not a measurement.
{"formula": "CsHoZnTe3", "space_group": "Cmcm", "property": "relaxed structure and ground state", "method": {"name": "r²SCAN", "program": "our DFT code", "spin_orbit_shift_from": {"band gap": "r²SCAN+SOC in VASP"}, "in_general": "The crystal is relaxed with density functional theory in our DFT code, a plane-wave PAW code, using r²SCAN, a meta-GGA functional, with spin. DFT starts from a learned potential's guess (PET-MAD or PET-OMat) where that lies near the starting structure, and from the starting structure too where the guess goes far. A few collinear magnetic orders are tried wherever a moment survives, and the relaxation keeps the starting symmetry unless such an order lowers it. All this is at 0 K, for perfectly ordered crystals, without zero-point energy, spin–orbit coupling, a Hubbard U or long-range dispersion forces.", "caveats": ["The edges weren't searched for, so the gap with spin–orbit coupling may be narrower.", "Holding 4f in the core leaves false steps in formation energy. Beyond La's own error against measurement, our sesquioxides in plain r²SCAN are bound too weakly by 0.4 eV for each Pr, 0.25 for Nd and 0.1 for Sm, and too strongly by up to 0.1 for Tb to Er and 0.2 for Tm.", "The steps are smaller in alloys. The energy above competing phases mostly cancels these steps. A frozen 4f shell overstates the lanthanides' contraction. In our r²SCAN tests against measured cells, insulators' volumes were typically 2% too large with Pr or Nd and 1 to 2% too small with Dy to Tm, against 0.5% too large with Y, La or Lu.", "Our PAW files hold the 4f electrons of Ho in the core, as those of a trivalent ion, so its 4f moments and levels are left out unless a method treats that shell by name."]}, "notes": ["Ho is calculated as trivalent, with its 4f electrons held in the core, so their moment and levels are left out. Its PAW file is pslibrary's, regenerated by Quantum ESPRESSO 7.5's atomic code with an added f projector that was set by agreement with VASP.", "Holding 4f in the core leaves false steps in formation energy. Beyond La's own error against measurement, our sesquioxides in plain r²SCAN are bound too weakly by 0.4 eV for each Pr, 0.25 for Nd and 0.1 for Sm, and too strongly by up to 0.1 for Tb to Er and 0.2 for Tm. Gd's and Lu's, with 4f in the valence, are 0.15 and 0.2 too weak on that scale. The steps are smaller in alloys. The energy above competing phases mostly cancels these steps. A frozen 4f shell overstates the lanthanides' contraction. In our r²SCAN tests against measured cells, insulators' volumes were typically 2% too large with Pr or Nd and 1 to 2% too small with Dy to Tm, against 0.5% too large with Y, La or Lu."], "values": {"volume_Å3_per_atom": 36.56, "density_g_per_cm3": 5.65, "band_gap_eV": 1.77, "least_direct_gap_eV": 1.77, "band_gap_with_spin_orbit_eV": 1.54, "magnetic_order_without_4f_moments": "none"}, "structure": {"cell": {"a": 4.4, "b": 17.109, "c": 11.656}, "sites": [["Cs", "4c", 0, 0.2545, 0.25], ["Ho", "4a", 0, 0, 0], ["Zn", "4c", 0, 0.538, 0.25], ["Te", "4c", 0, 0.942, 0.25], ["Te", "8f", 0, 0.3808, 0.5579]], "relaxed_in": "r²SCAN", "starting_structure": "a measured one from the Crystallography Open Database", "before_relaxation": {"space_group": "Cmcm", "cell": {"a": 4.376, "b": 16.721, "c": 11.582}, "sites": [["Cs", "4c", 0, 0.2555, 0.25], ["Ho", "4a", 0, 0, 0], ["Zn", "4c", 0, 0.5397, 0.25], ["Te", "4c", 0, 0.9411, 0.25], ["Te", "8f", 0, 0.3776, 0.556]]}}, "measured": ["Measured at 153 K: a = 4.376 Å, b = 16.721 Å and c = 11.582 Å (Yao et al., Inorganic Chemistry, 2004; COD 4312035). The relaxed volume is 3.5% larger. In the measured cell, the relaxed fractional coordinates put every atom within 0.06 Å of its measured place."], "notes_on_the_results": {"notes": ["Relaxed CsHoZnTe₃: space group Cmcm, 12 atoms in the primitive cell, 36.56 Å³ per atom, 5.65 g/cm³", "Neighbours: Cs has 8 Te (2 at 3.89, 4 at 3.90 and 2 at 4.19 Å). Ho has 6 Te (4 at 3.07 and 2 at 3.08 Å) [HoTe₆ octahedron]. Zn has 4 Te (2 at 2.63 and 2 at 2.74 Å) [ZnTe₄ tetrahedron, angles 107 to 116°]. Te1 has 2 Zn at 2.74 Å (107° apart), 2 Ho at 3.08 Å and 2 Cs at 3.89 Å. Te2 has 1 Zn at 2.63 Å, 2 Ho at 3.07 Å and 3 Cs (2 at 3.90 and 1 at 4.19 Å). The shortest Ho–Zn distance is 3.71 Å.", "Formation energy: −1.314 eV per atom, from bcc Cs (space group Im-3m), hcp Ho (space group P6_3/mmc; taken without spin, though weak 5d moments would lower it by about 20 meV per atom), hcp Zn (space group P6_3/mmc) and trigonal Te (space group P3_121).", "Magnetism: no moments survive from a start with parallel spins. Ho's 4f moment is left out, since its 4f electrons are held in the core.", "Band gap (r²SCAN): 1.77 eV, direct, at Γ.", "Band gap in VASP's r²SCAN, with spin–orbit coupling: 1.53 eV, against 1.77 eV without it. The edges weren't searched for, so the gap with it may be narrower. The same change would take the gap in our DFT code's r²SCAN to 1.54 eV, and leave it direct, or nearly so.", "In VASP's r²SCAN the coupling raises the formation energy by 0.013 eV per atom, which would take the value in our DFT code's r²SCAN to −1.301."]}, "run_times": {"this_calculation": ["Our DFT code, r²SCAN single point (12 atoms, 24 k-points, spin-polarised): 17 s on 4 vCPUs (AMD EPYC).", "Our DFT code, r²SCAN relaxation (12 atoms, 24 k-points, 6 steps): 19 s on 4 vCPUs (AMD EPYC).", "Our DFT code, r²SCAN relaxation (12 atoms, 120 k-points, 3 steps): 8 s on 16 vCPUs (AMD EPYC).", "Our DFT code, r²SCAN single point with band energies (12 atoms, 24 k-points, bands at 48 k-points): 6 s on 16 vCPUs (AMD EPYC).", "Our DFT code, r²SCAN single point with band energies (12 atoms, 24 k-points, bands at 4 k-points): 12 s on 4 vCPUs (AMD EPYC)."]}}